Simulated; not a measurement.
{"material": "amorphous SiO₂/largely crystalline HfO₂ with an oxide layer of 75% B and 25% P", "family": "dipole layers between amorphous silica and largely crystalline hafnia", "design": {"dopant": "P", "codopant": "B", "share": 75}, "added_cations_1e14_per_cm2": {"B": 5.44, "P": 1.81}, "method": "Learned potentials made this structure. NEP89 quenched the two films, and PET-MAD relaxed them, and then, with every mass set to 25 u, melted the middle of the stack at 5000 K, held it at 3200 K for 4.5 ps, cooled it to 1400 K in 9 ps and then to 100 K, and relaxed it. r²SCAN at 500 eV (PAW, Γ point, dipole correction) then relaxed it for up to 12 steps, towards 0.12 eV/Å. Atoms tagged 0 stayed where the potentials put them, and those tagged 2 moved as one body. The undoped stacks' and crystalline oxides' values were calculated beforehand in the DFT code, with the same PAW files. A threshold shift is the vacuum step of a blank, which is the same stack with a layer of HfO₂, less this stack's. In trials with P alone, no chain of bonds joined the silica to the hafnia in 3 of 16 cells. The shift of such a cell is that of two separate faces with the oxide between them, and not of a bonded gate stack.", "check_against_measurements": "This method missed its check: for six elements, differences between mean shifts were 0.32 V off, where 0.25 was allowed and predicting no change gives 0.44. That supports a large change's direction, and not its size. The other quantities are unchecked. No measured shift was compared for B. No measured shift was compared for P.", "limits": "There is no silicon channel, gate metal or fixed charge, and the layer was put at the interface by hand. The potentials have no explicit long-range electrostatics. PET-MAD's energies favour large dipoles more than r²SCAN's do, so it probably exaggerates differences between layers. The slab's free faces can set its gap. The melt's height is fixed by an assumed volume for each oxide, which the added thickness mostly repeats.", "note": "This is one small glass. Its step scatters from glass to glass by 0.6 to 1.2 V, depending on the layer, so only the mean of many is a prediction. A state's shares are as the DFT code divides it among the atoms, and another division would give other shares.", "zero_of_the_shifts": "The blank only adds HfO₂ to HfO₂, which should shift nothing, yet its vacuum step lies 0.26 ± 0.05 V from that of the stack with no layer, for an unknown cause. So the zero of these shifts is unsure by about that much, and those from the blank were mostly more negative than the measured ones.", "threshold_shift_of_all_cells_V": {"mean": -0.31, "standard_error": 0.099, "cells": 124, "mean_from_the_stack_with_no_layer": -0.061}, "r2SCAN": {"vacuum_step_hafnia_less_silica_eV": -4.415, "slab_gap_eV": 1.271, "highest_filled_state_shares": {"Si": 0.06, "O": 0.94, "Hf": 0.0, "B": 0.0, "P": 0.0}, "lowest_empty_state_shares": {"Si": 0.0, "O": 0.39, "Hf": 0.61, "B": 0.0, "P": 0.0}, "threshold_shift_V": 3.453, "largest_force_left_eV_per_angstrom": 0.083, "dopants": {"B": {"effective_coordination_number": 3.04, "oxygen_bond_angstrom": 1.392, "share_of_its_oxygens_on_Si": 0.0, "share_of_its_oxygens_on_Hf": 0.81}, "P": {"effective_coordination_number": 3.94, "oxygen_bond_angstrom": 1.538, "share_of_its_oxygens_on_Si": 0.14, "share_of_its_oxygens_on_Hf": 0.57}}, "Si_O_Si_bridges": 48, "oxygens_on_one_Si": 1, "O_O_bonds": 0}, "structure_from_the_learned_potentials": {"cell_angstrom": [10.5, 10.5, 29.0], "elements": "Si O Si O O Si Si O Si O O O O Si O Si O O O O Si O Si O O Si Si Si O O O O Si O O Si O O O Si O O O Si O Si O O O O O O O Si Si O O O O O O O Si Si Si O Si O O Si O O Hf Hf Hf Hf Hf O O O Hf Hf O Hf Hf O O O O O O Hf O O O O O O Hf Hf O Hf O O O O O O Hf O O O Hf O Hf O Hf Hf O O O O O Hf O Hf O O O O O Hf Hf O Hf Hf O O O O O O O O B P O O O O B O B O O O O O O B B O P B O O", "tags": "1111001010010000000001011110000101010010101000101011001100011111111100112221222221112211211212121111121211121212221211212212121212211221211121221111111111111111111111", "positions_angstrom": [[7.047, 4.767, 9.068], [4.648, 3.021, 11.972], [1.198, 2.737, 10.433], [10.2, 2.454, 10.974], [0.617, 8.298, 5.746], [5.634, 7.336, 8.427], [5.287, 4.413, 11.414], [6.863, 6.361, 8.876], [10.402, 9.644, 11.867], [8.092, 10.269, 7.823], [0.619, 5.64, 5.882], [4.968, 7.774, 9.821], [3.835, 1.949, 5.256], [0.667, 4.243, 6.712], [4.625, 6.351, 7.601], [8.202, 0.136, 6.228], [4.425, 3.103, 7.497], [7.179, 9.641, 5.416], [0.771, 4.534, 8.31], [8.822, 2.155, 8.457], [4.677, 1.736, 8.336], [5.697, 4.222, 9.829], [8.435, 2.931, 7.09], [2.459, 9.859, 9.958], [6.637, 4.755, 12.244], [3.856, 6.994, 10.742], [3.732, 1.821, 11.361], [1.352, 7.004, 6.342], [7.817, 1.752, 6.105], [5.42, 7.312, 5.255], [9.778, 3.491, 6.39], [10.42, 10.001, 10.278], [3.579, 0.453, 5.899], [8.23, 2.799, 12.343], [2.006, 3.444, 6.279], [2.825, 9.649, 11.539], [9.753, 10.49, 5.748], [1.272, 7.04, 7.976], [3.386, 8.152, 11.779], [5.799, 8.831, 5.821], [3.92, 0.302, 11.957], [2.869, 7.014, 5.794], [2.166, 2.108, 11.603], [7.788, 0.97, 8.871], [6.238, 1.427, 8.66], [0.658, 9.84, 6.244], [8.229, 4.454, 10.148], [2.009, 0.063, 5.689], [0.245, 6.434, 10.426], [0.725, 9.852, 7.853], [8.006, 0.85, 10.47], [9.475, 0.332, 12.517], [3.978, 0.544, 7.477], [3.627, 3.347, 6.102], [10.233, 6.59, 11.925], [1.62, 4.281, 10.387], [5.976, 8.555, 7.414], [4.214, 4.76, 5.503], [7.401, 4.099, 7.613], [0.859, 6.344, 13.193], [9.797, 8.147, 12.158], [3.999, 1.827, 9.776], [8.122, 4.34, 11.777], [1.322, 5.762, 9.314], [8.993, 1.578, 11.562], [4.399, 5.741, 11.622], [1.118, 10.493, 9.274], [9.156, 5.452, 12.364], [4.566, 9.791, 5.338], [4.319, 6.324, 5.998], [1.27, 1.622, 9.184], [2.757, 6.4, 9.777], [6.877, 4.453, 22.214], [9.464, 2.7, 23.312], [4.214, 9.702, 23.305], [7.871, 4.635, 18.304], [9.466, 9.699, 23.31], [8.317, 0.953, 23.738], [5.468, 6.2, 21.729], [2.746, 6.202, 21.925], [1.63, 4.453, 22.216], [5.394, 6.32, 19.663], [9.344, 4.482, 19.762], [10.452, 2.757, 19.532], [9.463, 6.198, 23.312], [5.508, 4.455, 23.689], [1.29, 8.037, 20.039], [1.552, 0.962, 19.939], [0.258, 7.955, 23.678], [0.457, 9.341, 17.922], [0.103, 10.153, 15.66], [1.63, 7.953, 22.208], [1.983, 8.826, 16.33], [8.316, 4.453, 23.74], [9.027, 2.814, 17.872], [0.257, 4.448, 23.686], [9.234, 7.872, 19.853], [9.303, 0.894, 19.495], [2.551, 4.361, 18.236], [10.135, 3.417, 16.13], [4.026, 7.799, 19.502], [6.879, 7.948, 22.21], [5.072, 6.434, 15.143], [2.743, 2.705, 21.928], [1.627, 6.189, 18.221], [3.9, 0.903, 15.887], [4.12, 4.566, 19.486], [0.219, 2.695, 21.73], [5.216, 2.805, 19.616], [7.998, 6.198, 21.918], [6.467, 7.949, 20.213], [5.465, 2.711, 21.729], [6.881, 0.952, 22.21], [2.743, 9.703, 21.917], [2.391, 8.16, 18.204], [5.506, 0.954, 23.677], [7.658, 1.199, 18.155], [5.245, 9.546, 19.596], [8.317, 7.945, 23.738], [6.633, 4.526, 20.079], [7.993, 2.704, 21.924], [3.067, 7.956, 23.735], [6.605, 2.966, 18.136], [4.214, 2.704, 23.315], [8.504, 0.214, 16.67], [1.628, 0.952, 22.211], [6.527, 0.891, 19.887], [3.067, 0.951, 23.736], [3.18, 10.04, 18.746], [0.216, 9.704, 21.725], [5.508, 7.953, 23.681], [10.182, 9.525, 19.744], [6.268, 7.753, 16.474], [3.066, 4.456, 23.745], [4.216, 6.203, 23.314], [10.462, 6.304, 19.567], [5.466, 9.698, 21.722], [3.976, 1.172, 20.087], [0.989, 3.137, 17.701], [1.401, 4.259, 20.012], [0.223, 6.198, 21.731], [8.694, 4.825, 16.11], [0.257, 0.948, 23.684], [7.99, 9.7, 21.928], [9.555, 0.508, 15.855], [0.97, 5.999, 14.676], [3.908, 7.269, 17.016], [10.422, 6.653, 15.582], [3.909, 2.533, 17.83], [5.489, 9.447, 15.527], [2.853, 0.604, 19.559], [2.453, 6.525, 14.978], [4.382, 1.607, 16.976], [8.086, 7.215, 16.041], [1.435, 9.724, 12.401], [0.926, 4.486, 14.943], [9.668, 1.764, 15.298], [6.423, 6.097, 17.926], [3.494, 4.872, 16.473], [0.826, 9.447, 16.557], [9.082, 6.27, 16.364], [6.268, 9.066, 17.999], [3.76, 6.243, 15.857], [5.047, 0.066, 16.023], [9.368, 6.148, 17.819], [5.632, 0.888, 17.125]]}, "structure_after_r2SCAN": {"cell_angstrom": [10.5, 10.5, 29.0], "elements": "Si O Si O O Si Si O Si O O O O Si O Si O O O O Si O Si O O Si Si Si O O O O Si O O Si O O O Si O O O Si O Si O O O O O O O Si Si O O O O O O O Si Si Si O Si O O Si O O Hf Hf Hf Hf Hf O O O Hf Hf O Hf Hf O O O O O O Hf O O O O O O Hf Hf O Hf O O O O O O Hf O O O Hf O Hf O Hf Hf O O O O O Hf O Hf O O O O O Hf Hf O Hf Hf O O O O O O O O B P O O O O B O B O O O O O O B B O P B O O", "tags": "1111001010010000000001011110000101010010101000101011001100011111111100112221222221112211211212121111121211121212221211212212121212211221211121221111111111111111111111", "positions_angstrom": [[7.038, 4.769, 9.053], [4.632, 3.073, 11.989], [1.166, 2.803, 10.427], [10.188, 2.456, 10.998], [0.617, 8.298, 5.746], [5.634, 7.336, 8.427], [5.282, 4.453, 11.4], [6.863, 6.361, 8.876], [10.364, 9.666, 11.811], [8.092, 10.269, 7.823], [0.619, 5.64, 5.882], [4.942, 7.77, 9.81], [3.835, 1.949, 5.256], [0.667, 4.243, 6.712], [4.625, 6.351, 7.601], [8.202, 0.136, 6.228], [4.425, 3.103, 7.497], [7.179, 9.641, 5.416], [0.771, 4.534, 8.31], [8.822, 2.155, 8.457], [4.677, 1.736, 8.336], [5.687, 4.24, 9.829], [8.435, 2.931, 7.09], [2.438, 9.905, 9.961], [6.638, 4.791, 12.242], [3.823, 7.04, 10.748], [3.71, 1.877, 11.356], [1.352, 7.004, 6.342], [7.817, 1.752, 6.105], [5.42, 7.312, 5.255], [9.778, 3.491, 6.39], [10.394, 10.082, 10.25], [3.579, 0.453, 5.899], [8.231, 2.831, 12.369], [2.006, 3.444, 6.279], [2.81, 9.691, 11.533], [9.753, 10.49, 5.748], [1.272, 7.04, 7.976], [3.439, 8.226, 11.798], [5.799, 8.831, 5.821], [3.867, 0.366, 11.986], [2.869, 7.014, 5.794], [2.153, 2.194, 11.598], [7.788, 0.97, 8.871], [6.238, 1.427, 8.66], [0.658, 9.84, 6.244], [8.213, 4.444, 10.144], [2.009, 0.063, 5.689], [0.009, 6.478, 10.175], [0.725, 9.852, 7.853], [7.98, 0.877, 10.482], [9.438, 0.332, 12.517], [3.978, 0.544, 7.477], [3.627, 3.347, 6.102], [10.153, 6.644, 11.695], [1.499, 4.367, 10.437], [5.976, 8.555, 7.414], [4.214, 4.76, 5.503], [7.401, 4.099, 7.613], [1.063, 6.474, 12.656], [9.715, 8.174, 12.054], [4.001, 1.853, 9.783], [8.12, 4.362, 11.76], [1.257, 5.82, 9.26], [8.969, 1.598, 11.559], [4.387, 5.776, 11.618], [1.111, 10.547, 9.248], [9.193, 5.479, 12.331], [4.566, 9.791, 5.338], [4.319, 6.324, 5.998], [1.263, 1.677, 9.186], [2.623, 6.495, 9.896], [7.21, 4.719, 21.501], [9.798, 2.965, 22.6], [4.547, 9.968, 22.593], [8.214, 4.917, 17.575], [9.8, 9.965, 22.597], [8.651, 1.219, 23.025], [5.801, 6.466, 21.017], [3.079, 6.468, 21.212], [1.964, 4.718, 21.504], [5.736, 6.579, 18.93], [9.683, 4.762, 19.054], [10.769, 3.038, 18.83], [9.797, 6.464, 22.599], [5.841, 4.721, 22.976], [1.652, 8.304, 19.343], [1.881, 1.167, 19.239], [0.591, 8.22, 22.966], [0.832, 9.53, 17.206], [0.401, 10.285, 14.957], [1.964, 8.219, 21.496], [2.397, 9.107, 15.627], [8.649, 4.718, 23.028], [9.356, 3.07, 17.183], [0.59, 4.714, 22.974], [9.603, 8.193, 19.194], [9.648, 1.167, 18.803], [2.877, 4.61, 17.509], [10.47, 3.62, 15.458], [4.364, 8.049, 18.821], [7.213, 8.213, 21.498], [5.403, 6.703, 14.419], [3.076, 2.97, 21.216], [1.968, 6.443, 17.527], [4.255, 1.125, 15.168], [4.452, 4.823, 18.754], [0.552, 2.96, 21.018], [5.553, 3.079, 18.885], [8.331, 6.464, 21.206], [6.815, 8.204, 19.494], [5.798, 2.976, 21.017], [7.214, 1.218, 21.498], [3.076, 9.969, 21.205], [2.759, 8.413, 17.5], [5.84, 1.22, 22.965], [7.993, 1.468, 17.42], [5.59, 9.784, 18.877], [8.65, 8.211, 23.025], [6.966, 4.8, 19.376], [8.326, 2.97, 21.211], [3.4, 8.222, 23.023], [6.944, 3.246, 17.431], [4.547, 2.97, 22.602], [8.834, 0.41, 15.995], [1.961, 1.218, 21.498], [6.861, 1.139, 19.151], [3.4, 1.217, 23.024], [3.539, 10.293, 18.064], [0.549, 9.969, 21.012], [5.841, 8.219, 22.969], [10.568, 9.826, 19.013], [6.608, 8.021, 15.688], [3.4, 4.722, 23.033], [4.549, 6.469, 22.602], [10.795, 6.603, 18.86], [5.8, 9.964, 21.01], [4.283, 1.487, 19.38], [1.321, 3.37, 17.033], [1.753, 4.505, 19.318], [0.556, 6.464, 21.019], [9.073, 5.086, 15.499], [0.59, 1.213, 22.972], [8.323, 9.966, 21.216], [9.883, 0.672, 15.157], [1.31, 6.233, 14.12], [4.282, 7.517, 16.333], [10.792, 6.926, 15.035], [4.277, 2.764, 17.094], [5.891, 9.722, 14.757], [3.195, 0.862, 18.856], [2.781, 6.802, 14.35], [4.76, 1.859, 16.222], [8.431, 7.472, 15.335], [1.392, 9.7, 12.364], [1.338, 4.742, 14.473], [10.055, 1.951, 14.676], [6.759, 6.362, 17.208], [3.872, 5.135, 15.793], [1.197, 9.654, 15.83], [9.443, 6.564, 15.705], [6.523, 9.309, 17.257], [4.113, 6.502, 15.163], [5.432, 0.34, 15.246], [9.665, 6.488, 17.18], [6.05, 1.198, 16.316]]}, "run_times": ["melt and quench of 2 cells with the learned potential PET-MAD, 64 runs (166 atoms): 1,981 to 5,864 s each on 4 vCPUs (AMD EPYC, Intel Xeon).", "r²SCAN relaxation, 127 runs (166 atoms): 99 to 917 s each on 16 vCPUs (AMD EPYC, Intel Xeon).", "HSE06 single point, 4 runs (166 atoms): 399 to 1,049 s each on 16 vCPUs (AMD EPYC, Intel Xeon)."]}